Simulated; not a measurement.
{"formula": "ScMnPdPt", "space_group": "F-43m", "property": "orbital make-up of the electronic states", "method": {"name": "r²SCAN, with Löwdin's projections of the states", "program": "our DFT code", "known_error": "In our tests on 61 crystals, our DFT code and VASP agreed within 0.05 eV on a centre and 1 point on a share nine times in ten, but another choice of orbitals often changes a share by 10 to 60% of itself, and typically moves a centre by 0.1 eV, or by 0.3 for an early metal's d and 0.7 for a metal's p."}, "notes": ["Our DFT code projects the states on free atoms' orbitals, made orthogonal by Löwdin's method, and our own script averages over energy, so counts and shares are approximate.", "A shell's centre is the mean energy of the middle 80% of its filled states, over all its element's atoms, and its marks are the means around their 10% and 90% points. Its count includes its share of the bonds, so a formally empty shell has one too.", "Energies are from the Fermi level, and states are counted down to −12 eV, or −17 for Sc 3d. A shell may have gaps between its marks, so its centre is a mean and needn't be a level. Weight in a distant band can pull a mark far out, and the centre too.", "Densities of states are of both spins, and are converged to about 5%, except beside narrow peaks and in dips. Those at the Fermi level are averaged over about 0.1 eV, so beside a steep edge they take in its tail.", "The d shell of Sc is wide enough to take in part of the neighbours' states, so its weight in the filled states and at the Fermi level can be too high.", "These states are calculated without spin–orbit coupling, which would split Pt 5d.", "The remaining notes are on the crystal's structure and ground state.", "r²SCAN can give a metal moments that are too large, or that the real one lacks, and can choose the wrong order."], "caution": "Some of these results are doubtful; see the notes after them.", "structure": {"cell": {"a": 6.397}, "sites": [["Sc", "4a", 0, 0, 0], ["Mn", "4b", 0.5, 0.5, 0.5], ["Pd", "4c", 0.25, 0.25, 0.25], ["Pt", "4d", 0.75, 0.75, 0.75]], "relaxed_in": "r²SCAN", "starting_structure": "a calculated one from the Alexandria database"}, "values": {"filled_shells": {"Sc 3d": {"electrons_per_atom": 1.8, "centre_eV": -3.03, "lower_mark_eV": -5.3, "upper_mark_eV": -0.4}, "Mn 3d": {"electrons_per_atom": 5.4, "centre_eV": -3.47, "lower_mark_eV": -5.0, "upper_mark_eV": -1.9}, "Pd 4d": {"electrons_per_atom": 9.4, "centre_eV": -3.52, "lower_mark_eV": -5.0, "upper_mark_eV": -2.1}, "Pt 5d": {"electrons_per_atom": 9.1, "centre_eV": -3.8, "lower_mark_eV": -5.1, "upper_mark_eV": -2.2}}, "states_at_the_fermi_level_per_eV_per_atom": 0.51, "mean_states_per_eV_per_atom_in_ranges_from_the_fermi_level": {"−1.5 to 0 eV": 0.4, "−0.3 to 0 eV": 0.45, "0 to 0.3 eV": 0.54, "0 to 1.5 eV": 0.73}, "shares_at_the_fermi_level_percent": {"Sc 3d": 27, "Pt 5d": 12, "Mn 3d": 10, "Pd 4d": 10, "the rest": 41}, "states_at_the_fermi_level_per_eV_per_atom_of_its_element": {"Sc 3d": 0.56, "Mn 3d": 0.21, "Pd 4d": 0.21, "Pt 5d": 0.24}}, "ground_state": {"method": "r²SCAN", "program": "our DFT code", "energy_above_hull_meV_per_atom": 45, "magnetic_order": "ferromagnetic"}, "notes_on_the_results": {"notes": ["Within 1.5 eV of the Fermi level the density of states, per eV and atom and averaged over about 0.1 eV, is highest (1.18) at the upper end of that range. Within 1.5 eV of the Fermi level it is lowest (0.28) at −0.80 eV.", "The rest of the states lies in shells that aren't named, such as most elements' outer s, or in no orbital, as between the atoms. At the Fermi level it is so large that the named shells are a poor description. Most metals' empty p shells aren't projected on, so their neighbours' counts and shares take in part of that weight."]}, "run_times": {"this_property": ["Our DFT code, r²SCAN single point with density of states (4 atoms, 10×10×10 k-mesh, 18×18×18 k-mesh for the density of states, spin-polarised): 56 s on 4 vCPUs (Intel Xeon)."]}}